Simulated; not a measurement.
{"formula": "CaV4O4(PO4)4", "space_group": "P-1", "property": "orbital make-up of the electronic states", "method": {"name": "r²SCAN+U (U = 1 eV on V), with Löwdin's projections of the states", "program": "our DFT code", "known_error": "In our tests on eleven compounds of Cr to Ni, VASP's U, which acts on other orbitals than our DFT code's, gave the d states 1 to 9 points more of the valence edge, in one made the lowest empty state another band's, and moved the d states' centre up by up to 0.4 eV and the anion's p down by up to 0.6 in the five where those were compared, while another choice of orbitals often changes a share by 10 to 60% of itself."}, "notes": ["Our DFT code projects the states on free atoms' orbitals, made orthogonal by Löwdin's method, and our own script averages over energy, so counts and shares are approximate.", "A shell's centre is the mean energy of the middle 80% of its filled states, over all its element's atoms, and its marks are the means around their 10% and 90% points. Its count includes its share of the bonds, so a formally empty shell has one too.", "What a shell has below the lowest energy that is counted, as in the 2s bands of N, O and F, is left out, so its count can be short.", "Energies are from the valence-band top, and states are counted down to −12 eV. A shell may have gaps between its marks, so its centre is a mean and needn't be a level. Weight in a distant band can pull a mark far out, and the centre too.", "The U lowers the filled states of the shell that it acts on and raises the empty ones, so these figures depend on its size.", "The shares of the highest filled and the lowest empty state are means over any states that are degenerate with them. Those within 0.3 eV can differ, since a flatter band nearby can outweigh that state.", "The rest of the states lies in shells that aren't named, such as most elements' outer s, or in no orbital, as between the atoms. Most metals' empty p shells aren't projected on, so their neighbours' counts and shares take in part of that weight.", "The empty d shell of Ca is projected on for the shares, and not for the counts.", "The d shell of Ca is wide enough to take in part of the neighbours' states, so its weight in the filled states can be too high.", "The remaining notes are on the crystal's structure and ground state.", "r²SCAN+U can choose the wrong magnetic order, or give one to a crystal that really has none.", "A U can give moments to a compound with one d electron that really has none, as it does the metal SrVO₃, and VO₂, whose ions really pair."], "caution": "The crystal's structure or ground state is in some doubt; see the notes after the results.", "values": {"filled_shells": {"V 3d": {"electrons_per_atom": 2.9, "centre_eV": -4.53, "lower_mark_eV": -7.6, "upper_mark_eV": -1.1}, "P 3p": {"electrons_per_atom": 1.0, "centre_eV": -6.62, "lower_mark_eV": -7.7, "upper_mark_eV": -3.5}, "O 2p": {"electrons_per_atom": 4.9, "centre_eV": -4.18, "lower_mark_eV": -7.6, "upper_mark_eV": -1.9}}, "shares_within_0.3_eV_of_the_valence_band_top_percent": {"V 3d": 61, "O 2p": 35, "P 3p": 1, "the rest": 2}, "shares_within_0.3_eV_of_the_conduction_band_bottom_percent": {"V 3d": 76, "O 2p": 20, "P 3p": 1, "the rest": 2}, "shares_of_the_highest_filled_state_percent": {"V 3d": 58, "O 2p": 40, "the rest": 2}, "shares_of_the_lowest_empty_state_percent": {"V 3d": 81, "O 2p": 14, "P 3p": 2, "the rest": 2}, "other_spins_edge_below_the_valence_band_top_eV": 1.42, "other_spins_edge_above_the_conduction_band_bottom_eV": 0.38, "top_and_bottom_have_opposite_spins": false}, "structure": {"cell": {"a": 5.214, "b": 7.226, "c": 10.21, "alpha": 70.95, "beta": 76.1, "gamma": 69.73}, "sites": [["Ca", "1a", 0, 0, 0], ["V", "1b", 0, 0, 0.5], ["V", "1e", 0.5, 0.5, 0], ["V", "2i", 0.0746, 0.7043, 0.2836], ["P", "2i", 0.2963, 0.5777, 0.7097], ["P", "2i", 0.4239, 0.0364, 0.2193], ["O", "2i", 0.0062, 0.1946, 0.5736], ["O", "2i", 0.0951, 0.4948, 0.6732], ["O", "2i", 0.2233, 0.6487, 0.0965], ["O", "2i", 0.2211, 0.8073, 0.6377], ["O", "2i", 0.2476, 0.9404, 0.1753], ["O", "2i", 0.2603, 0.5446, 0.8692], ["O", "2i", 0.272, 0.0939, 0.7965], ["O", "2i", 0.3191, 0.0383, 0.3732], ["O", "2i", 0.4009, 0.2507, 0.1202], ["O", "2i", 0.4087, 0.5233, 0.3483]], "relaxed_in": "r²SCAN+U (U = 1 eV on V)", "starting_structure": "a calculated one from the Alexandria database"}, "ground_state": {"method": "r²SCAN+U", "program": "our DFT code", "energy_above_hull_meV_per_atom": 81, "magnetic_order": "ferromagnetic", "kind_of_order_is_decided_in_this_method": false}, "notes_on_the_results": {"notes": ["The remaining notes are on the crystal's structure and ground state.", "The magnetic order is undecided, since the lowest states are too close to rank with confidence.", "The electrons with a U may settle in several states, and this is the lowest that a search found in this cell."]}, "run_times": {"this_property": ["Our DFT code, r²SCAN+U single point with density of states, 2 runs (29 atoms, 90 k-points, 648-point k-mesh for the density of states, spin-polarised): 3.6 to 3.9 min each on 16 vCPUs (AMD EPYC).", "Of these, the runs added for the analysis of the shells (methods run: r²SCAN+U) used 57 vCPU-minutes.", "Of these, the runs added for the analysis of the band edges (methods run: r²SCAN+U) used 62 vCPU-minutes.", "A calculation may also rest on runs that weren't added for it."]}}